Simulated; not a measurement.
{"formula": "MgCr3(SO4)6", "space_group": "R3", "property": "effective masses", "method": {"name": "r²SCAN+U without spin–orbit coupling or phonons, as the bare bands' conductivity masses, averaged over each edge's carriers at 300 K", "program": "The DFT code and BoltzTraP2 26.3.1"}, "notes": ["A carrier's mass is the harmonic mean over directions.", "The distance to the next band is the least at one k-point, among the states within 0.1 eV of the edge.", "A density-of-states mass is that of one band with both spins which would hold as many carriers.", "The moments are held in their order, which a real crystal may have lost at 300 K. Another order, even of nearly the same energy, can halve or double a heavy mass.", "These masses can depend strongly on the U, and with the same U two codes differed by a quarter in one of our tests. Real carriers in such a crystal may hop as small polarons, which are left out.", "Coordinates of k are in the reciprocal axes of the conventional cell.", "The remaining notes are on the crystal's structure and ground state.", "In our tests on oxides, the gap in r²SCAN with a U missed measured ones by 0.5 eV on average, and was about as often too wide as too narrow.", "r²SCAN+U can choose the wrong magnetic order, or give one to a crystal that really has none."], "caution": "Some of these results are doubtful; see the notes after them.", "values": {"electron_mass_mₑ": 14, "electron_masses_by_direction_mₑ": {"in the ab plane": 18, "along c": 9.9}, "electron_density_of_states_mass_mₑ": 4.6, "effective_density_of_conduction_states_at_300_K_per_cm3": 2.4e+20, "conduction_bottom_at": "Γ", "distance_to_the_next_conduction_band_of_its_spin_eV": 2.73, "distance_to_the_conduction_bottom_of_the_other_spin_eV": 2.48, "hole_mass_mₑ": 12, "hole_masses_by_direction_mₑ": {"in the ab plane": 11, "along c": 17}, "hole_density_of_states_mass_mₑ": 8.0, "effective_density_of_valence_states_at_300_K_per_cm3": 5.7e+20, "valence_top_at": "zone-boundary point k = (0.5, 0, 0.5)", "distance_to_the_next_valence_band_of_its_spin_eV": 0.04, "distance_to_the_valence_top_of_the_other_spin_eV": 0.59}, "structure": {"cell": {"a": 8.126, "c": 22.241}, "sites": [["Mg", "3a", 0, 0, 0.0002], ["Cr", "3a", 0, 0, 0.2055], ["Cr", "3a", 0, 0, 0.5108], ["Cr", "3a", 0, 0, 0.7138], ["S", "9b", 0.0422, 0.6683, 0.7758], ["S", "9b", 0.0459, 0.3746, 0.2734], ["O", "9b", 0.021, 0.8056, 0.053], ["O", "9b", 0.039, 0.2155, 0.9448], ["O", "9b", 0.082, 0.2182, 0.5604], ["O", "9b", 0.0983, 0.2317, 0.2563], ["O", "9b", 0.1405, 0.459, 0.331], ["O", "9b", 0.1664, 0.7075, 0.4361], ["O", "9b", 0.1902, 0.7531, 0.8232], ["O", "9b", 0.1913, 0.7484, 0.1288]], "relaxed_in": "r²SCAN+U (U = 1 eV on Cr)", "starting_structure": "a calculated one from the Materials Project"}, "ground_state": {"method": "r²SCAN+U", "program": "dft", "energy_above_hull_meV_per_atom": 13, "magnetic_order": "ferromagnetic"}, "notes_on_the_results": {"notes": ["The gap of these bands, 0.19 eV, is well under HSE06's, 1.40, but HSE06 can overstate the gaps of such compounds, so either may be the nearer.", "The real crystal may be a metal, without these band edges."], "on_the_method": {"known_error": "We have no test on magnets or on bands as narrow as its electrons' and holes', whose masses depend strongly on the functional and the U, and whose real carriers often hop as small polarons."}}, "run_times": {"this_property": ["r²SCAN+U single point with band energies, 4 runs (34 atoms, 98 k-points, spin-polarised): from 55 s (bands at 23 k-points) to 4.1 min (bands at 320 k-points) on 16 vCPUs (AMD EPYC), summing to 11 min.", "BoltzTraP2, band interpolation and Boltzmann transport (34 atoms, 8 bands, 121 irreducible k-points): 6 s on 4 vCPUs (AMD EPYC).", "Together these used 2.9 vCPU-hours."]}}